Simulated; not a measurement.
{"formula": "Zr3Rh9Sn3Si2", "space_group": "P-62m", "property": "electric field gradients and quadrupole couplings", "method": {"name": "r²SCAN", "program": "dft", "known_error": "In our tests on 74 crystals, 83 quadrupole couplings of various elements lay typically 10% from the measured ones, and within 25% four times in five, though small ones can be far off."}, "notes": ["The gradients are for atoms at rest. Vzz is the tensor's principal value of largest size. A coupling is the size of eQVzz/h, for the isotope's tabulated quadrupole moment Q (Stone, IAEA, INDC(NDS)-0833, 2021). A site's number counts its element's sites in the structure's order.", "Spin–orbit coupling is left out, which can move the gradients at and beside Sn. In our tests it moved some heavy elements' by next to nothing, and Bi's in Bi₂Se₃ by over half."], "caution": "Some of these results are doubtful; see the notes after them.", "structure": {"cell": {"a": 9.543, "c": 3.497}, "sites": [["Zr", "3f", 0.4021, 0, 0], ["Rh", "3g", 0.186, 0, 0.5], ["Rh", "6k", 0.1795, 0.6945, 0.5], ["Sn", "3f", 0.7644, 0, 0], ["Si", "2c", "1/3", "2/3", 0]], "relaxed_in": "r²SCAN", "starting_structure": "a guess, made by putting other elements into another crystal's structure, and relaxing or resizing it with learned potentials"}, "values": {"sites": {"Zr": {"Vzz_1e21_V_per_m2": 3.06, "asymmetry": 0.33, "Vzz_axis": "at right angles to c", "isotope": "91Zr", "quadrupole_coupling_size_MHz": 13.0, "highest_NQR_line_MHz": 3.82}, "Rh1": {"Vzz_1e21_V_per_m2": 5.07, "asymmetry": 0.84}, "Rh2": {"Vzz_1e21_V_per_m2": -4.87, "asymmetry": 0.83}, "Sn": {"Vzz_1e21_V_per_m2": -3.12, "asymmetry": 0.82}, "Si": {"Vzz_1e21_V_per_m2": -2.11, "asymmetry": 0.0}}}, "ground_state": {"method": "r²SCAN", "program": "dft", "energy_above_hull_meV_per_atom": 20, "magnetic_order": "none"}, "notes_on_the_results": {"notes": ["At Rh1, Rh2, Sn and Si, a coarser mesh of k-points may change the gradient by up to a quarter, or by 0.04 × 10²¹ V/m² where it is small.", "Where the asymmetry is near 1, Vzz's sign and axis say little."]}, "run_times": {"this_property": ["r²SCAN single point with electric field gradients (17 atoms, 882 k-points): 17 s on 16 vCPUs (AMD EPYC).", "r²SCAN single point with electric field gradients (17 atoms, 378 k-points): 87 s on 4 vCPUs (Intel Xeon).", "Together these used 10 vCPU-minutes."]}}